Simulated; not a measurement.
{"formula": "Ti8C3N3S2", "space_group": "P-3m1", "property": "electric field gradients and quadrupole couplings", "method": {"name": "r²SCAN", "program": "dft", "known_error": "In our tests on 74 crystals, 83 quadrupole couplings of various elements lay typically 10% from the measured ones, and within 25% four times in five, though small ones can be far off."}, "notes": ["The gradients are for atoms at rest. Vzz is the tensor's principal value of largest size. A coupling is the size of eQVzz/h, for the isotope's tabulated quadrupole moment Q (Stone, IAEA, INDC(NDS)-0833, 2021). A site's number counts its element's sites in the structure's order."], "structure": {"cell": {"a": 3.108, "c": 21.03}, "sites": [["Ti", "2c", 0, 0, 0.1702], ["Ti", "2c", 0, 0, 0.3342], ["Ti", "2d", "1/3", "2/3", 0.0569], ["Ti", "2d", "1/3", "2/3", 0.441], ["C", "1a", 0, 0, 0], ["C", "2d", "1/3", "2/3", 0.8806], ["N", "1b", 0, 0, 0.5], ["N", "2d", "1/3", "2/3", 0.6131], ["S", "2d", "1/3", "2/3", 0.2533]], "relaxed_in": "r²SCAN", "starting_structure": "a calculated one from the Open Quantum Materials Database"}, "values": {"sites": {"Ti1": {"Vzz_1e21_V_per_m2": 1.53, "asymmetry": 0.0, "isotope": "49Ti", "quadrupole_coupling_size_MHz": 9.13, "highest_NQR_line_MHz": 1.96}, "Ti2": {"Vzz_1e21_V_per_m2": 0.5, "asymmetry": 0.0, "isotope": "49Ti", "quadrupole_coupling_size_MHz": 3.02, "highest_NQR_line_MHz": 0.646}, "Ti3": {"Vzz_1e21_V_per_m2": 0.39, "asymmetry": 0.0, "isotope": "49Ti", "quadrupole_coupling_size_MHz": 2.32, "highest_NQR_line_MHz": 0.497}, "Ti4": {"Vzz_1e21_V_per_m2": 0.82, "asymmetry": 0.0, "isotope": "49Ti", "quadrupole_coupling_size_MHz": 4.91, "highest_NQR_line_MHz": 1.05}, "C1": {"Vzz_1e21_V_per_m2": 0.59, "asymmetry": 0.0}, "C2": {"Vzz_1e21_V_per_m2": 0.56, "asymmetry": 0.0}, "N1": {"Vzz_1e21_V_per_m2": -0.75, "asymmetry": 0.0, "Vzz_axis": "along c", "isotope": "14N", "quadrupole_coupling_size_MHz": 0.371, "highest_NQR_line_MHz": 0.278}, "N2": {"Vzz_1e21_V_per_m2": -0.05, "asymmetry": 0.0, "Vzz_axis": "along c", "isotope": "14N", "quadrupole_coupling_size_MHz": 0.026, "highest_NQR_line_MHz": 0.019}, "S": {"Vzz_1e21_V_per_m2": 3.42, "asymmetry": 0.0, "isotope": "33S", "quadrupole_coupling_size_MHz": 5.74, "highest_NQR_line_MHz": 2.87}}}, "ground_state": {"method": "r²SCAN", "program": "dft", "energy_above_hull_meV_per_atom": 73, "magnetic_order": "none"}, "notes_on_the_results": {"notes": ["By Löwdin's projections, N1's p orbital along the axis of Vzz holds 1.46 electrons, and the two across it 1.44 each on average; N2's p orbital along the axis of Vzz holds 1.43 electrons, and the two across it 1.42 each on average. These counts move charge from anions to cations, so they compare only between sites with like neighbours, and to about 0.03 electron. In our tests an imbalance of under 0.2 electron followed the gradient poorly.", "At Ti1, Ti2, Ti3, Ti4, C1, C2 and S, a coarser mesh of k-points may change the gradient by up to a quarter, or by 0.04 × 10²¹ V/m² where it is small."]}, "run_times": {"this_property": ["r²SCAN single point with electric field gradients, 2 runs (16 atoms): 4 s (729 k-points) and 12 s (1,089 k-points) on 16 vCPUs (AMD EPYC).", "r²SCAN single point (16 atoms, 729 k-points): 6 s on 16 vCPUs (AMD EPYC).", "Together these used 5.9 vCPU-minutes."]}}